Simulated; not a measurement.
{"formula": "InSnS2Br", "space_group": "P2_1/m", "property": "band gap", "method": {"name": "HSE06, without phonons or spin–orbit coupling, but for the values that name the coupling", "program": "dft", "known_error": "In our tests on 150 semiconductors to which it gave 1 to 4 eV, HSE06 missed the measured gap by 0.3 eV on average, and was up to about 1 eV too narrow in ionic ones."}, "notes": ["HSE06's band edges were sought on its k-mesh, at points where the ground state's bands lie at or near their edges, and where its own levels pointed to a narrower gap. So a place that symmetry doesn't fix is usually taken from those bands, and is only rough.", "The change that spin–orbit coupling makes to the gap is from HSE06 made self-consistent with it.", "Coordinates of k are in the reciprocal axes of the conventional cell."], "structure": {"cell": {"a": 6.381, "b": 5.474, "c": 7.972, "beta": 83.79}, "sites": [["In", "2e", 0.1035, 0.25, 0.1361], ["Sn", "2e", 0.2331, 0.25, 0.591], ["S", "2e", 0.9007, 0.25, 0.4189], ["S", "2e", 0.9511, 0.25, 0.8644], ["Br", "2e", 0.4913, 0.25, 0.1771]], "relaxed_in": "r²SCAN+rVV10", "starting_structure": "a calculated one from the Alexandria database"}, "values": {"band_gap_eV": 1.96, "gap_type": "indirect", "valence_top_at": "near k = (0.14, 0, −0.34)", "conduction_bottom_at": "near k = (0.18, 0.01, −0.03)", "least_direct_gap_eV": 2.03, "least_direct_gap_at": "near k = (0.19, 0, −0.04)", "band_gap_with_spin_orbit_eV": 1.95, "least_direct_gap_with_spin_orbit_eV": 2.02}, "ground_state": {"method": "r²SCAN+rVV10", "program": "dft", "energy_above_hull_meV_per_atom": 48, "band_gap_eV": 1.48, "band_gap_with_spin_orbit_eV": 1.48, "magnetic_order": "none"}, "notes_on_the_results": {"notes": ["At their nearest, the two edges' k-points lie 0.25 Å⁻¹ apart."]}, "run_times": {"this_property": ["HSE06 single point with band energies, 2 runs (10 atoms): 17 s (18 k-points, bands at 3 k-points) and 40 s (75 k-points, bands at 12 k-points) on 16 vCPUs (Intel Xeon).", "HSE06+SOC single point with band energies (10 atoms, 18 k-points, bands at 3 k-points): 56 s on 16 vCPUs (AMD EPYC).", "Together these used 30 vCPU-minutes."]}}